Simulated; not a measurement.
{"material": "amorphous Ni₆₀Zr₂₆Al₁₄", "family": "amorphous metals", "design": {"base": "Ni", "second": "Al", "second_percent": 14, "third": "Zr", "third_percent": 26, "fourth": null, "fourth_percent": 0}, "nominal_atomic_percent": {"Al": 14.0, "Ni": 60.0, "Zr": 26.0}, "method": "One cell of this glass, which learned potentials quenched from the melt and DFT then relaxed. One cell's values scatter about the glass's. So fast a quench leaves more disorder than a real glass has, and the composition may really crystallise or unmix. VASP then calculated the cells in r²SCAN at one k-point, without spin. A cell counts as relaxed if no force is over 0.15 eV/Å. For the moduli, our DFT code relaxed the atoms of this cell further, to a tolerance of 0.01 eV/Å, in r²SCAN at one k-point, at VASP's volume and with spin treated as in VASP. No atom moved by more than 0.05 Å. Our DFT code then relaxed the atoms again under each of six strains, at ±1%. A cell gives no moduli if an atom then moves by over 0.15 Å. One k-point is coarse for a metal, so a finer mesh could move the moduli either way. The moduli are Voigt's averages, an upper bound. Neighbours are counted within the mean of their solid-angle shells, and their means are over the atoms. The mean bond length averages each kind of bond's median. The formation energy is from the elements' crystals and molecules, whose runs had their own cutoff and k-meshes, with no correction.", "check_against_measurements": {"summary": "Against measurements on amorphous metals, this method's mean error, and its root-mean-square error in a change, were: density 3% high and 9% (31 cases); Young's modulus 9% low and 17% (58 cases, and 2 with no value). Over amorphous materials of all sorts, they were 1% high and 2% for 50 bond lengths, and 1% high and 13% for 53 coordination numbers. No formation energy or thermal conductivity was compared. Magnetisations were compared almost only for alloys rich in Fe, Co and Ni. The spins start parallel, so a dilute alloy can keep a moment here and really be no ferromagnet, as Co₄₅Y₅₅ did, with 0.12 T. Moduli for which DFT relaxed the atoms under strain, as here, weren't compared with measurements. In those that were, a learned potential proposed how the atoms shift, which relaxes them less fully, and so gives stiffer values. So this record's method is probably further below measured moduli, on average, than that comparison shows.", "properties": {"density": {"bar": "missed, with an error in a change of 9%, against a bar of 5.5% and 80% for predicting no change", "least_change_taken_as_resolved": "10%"}, "Young's modulus": {"bar": "unchecked", "least_change_taken_as_resolved": "22%"}}}, "atoms_in_the_cell": {"Al": 14, "Ni": 60, "Zr": 26}, "density_g_per_cm3": 7.426, "youngs_modulus_gpa": 102.603, "mean_coordination": 12.12, "mean_bond_length_angstrom": 2.701, "formation_energy_ev_per_atom": -0.4, "bulk_modulus_gpa": 156.999, "shear_modulus_gpa": 36.879, "failures": [], "structure_from_the_learned_potential": {"cubic_cell_side_angstrom": 11.227, "positions_angstrom": {"Al": [[2.299, 4.752, 3.272], [3.426, 9.204, 7.9], [6.837, 8.414, 3.152], [4.964, 5.613, 6.0], [0.112, 9.399, 3.942], [4.669, 5.87, 10.561], [6.948, 1.751, 10.731], [3.57, 0.3, 1.451], [9.864, 5.896, 7.03], [7.713, 9.61, 5.57], [5.992, 2.426, 3.894], [8.273, 6.168, 9.076], [0.279, 5.386, 4.956], [10.048, 4.88, 0.215]], "Ni": [[3.418, 2.459, 3.126], [1.182, 1.678, 6.631], [6.276, 9.603, 7.511], [10.173, 3.42, 9.204], [0.854, 4.582, 1.409], [5.346, 2.211, 1.568], [10.341, 8.109, 8.404], [8.169, 2.612, 4.841], [10.876, 0.375, 2.859], [1.778, 1.204, 11.165], [8.737, 1.306, 2.739], [10.663, 5.746, 9.249], [3.669, 7.594, 6.087], [3.061, 6.045, 1.296], [6.718, 0.198, 9.05], [4.567, 11.178, 8.444], [3.255, 0.254, 6.468], [5.345, 5.004, 1.712], [8.274, 7.919, 7.183], [8.101, 3.891, 10.322], [2.602, 5.355, 5.695], [8.899, 9.983, 3.49], [6.131, 3.534, 6.122], [2.852, 10.461, 10.198], [0.962, 3.536, 10.464], [7.582, 8.52, 9.627], [7.365, 8.892, 0.872], [9.555, 10.334, 1.301], [8.878, 1.436, 9.452], [3.11, 4.336, 9.618], [1.172, 8.8, 9.814], [4.66, 0.494, 3.647], [6.352, 7.591, 5.421], [5.611, 3.69, 10.804], [4.212, 4.092, 7.665], [4.573, 4.447, 3.92], [1.992, 9.439, 5.682], [9.341, 8.028, 2.147], [7.423, 5.675, 6.661], [2.48, 9.356, 3.143], [1.359, 3.119, 4.657], [9.363, 5.582, 2.515], [0.448, 1.542, 9.222], [3.531, 7.919, 9.889], [6.262, 4.78, 8.772], [5.671, 2.392, 8.599], [3.264, 6.23, 8.128], [1.616, 7.383, 4.476], [8.174, 10.723, 10.761], [10.522, 3.084, 5.889], [10.307, 9.241, 6.161], [10.632, 10.719, 10.143], [4.629, 1.112, 10.642], [9.168, 4.796, 5.022], [2.842, 8.526, 0.844], [10.176, 1.446, 7.539], [4.772, 9.493, 2.254], [7.179, 0.301, 4.334], [5.156, 7.468, 1.076], [1.266, 2.108, 2.118]], "Zr": [[3.627, 2.75, 5.723], [4.694, 9.713, 5.125], [2.972, 1.823, 8.812], [9.819, 0.551, 5.237], [6.954, 5.386, 3.97], [1.179, 7.363, 7.127], [0.622, 7.042, 2.187], [10.435, 3.255, 3.212], [3.204, 3.39, 0.717], [10.239, 1.71, 0.35], [8.841, 10.365, 8.162], [9.282, 7.382, 4.623], [5.315, 9.657, 10.559], [4.084, 7.092, 3.461], [0.939, 10.214, 1.008], [5.759, 7.273, 8.16], [1.079, 4.104, 7.668], [1.554, 6.252, 10.412], [7.394, 6.328, 0.646], [0.855, 10.586, 7.802], [8.264, 3.328, 7.527], [1.905, 0.51, 4.178], [6.2, 0.92, 6.549], [7.675, 3.449, 1.636], [6.717, 11.214, 1.891], [9.876, 8.219, 10.87]]}}, "structure_relaxed_by_dft": {"cubic_cell_side_angstrom": 11.193, "positions_angstrom": {"Al": [[2.301, 4.698, 3.235], [3.575, 9.384, 7.809], [6.761, 8.432, 3.197], [5.011, 5.677, 6.182], [0.067, 9.284, 3.757], [4.613, 6.082, 10.558], [6.815, 1.866, 10.644], [3.551, 0.33, 1.359], [9.896, 5.904, 7.114], [7.725, 9.623, 5.564], [6.02, 2.472, 3.86], [8.214, 6.228, 9.144], [0.31, 5.397, 4.985], [10.039, 4.996, 0.228]], "Ni": [[3.511, 2.511, 3.108], [0.987, 1.544, 6.543], [6.307, 9.662, 7.426], [10.181, 3.817, 9.206], [0.891, 4.428, 1.313], [5.392, 2.173, 1.481], [10.321, 8.28, 8.301], [8.229, 2.62, 4.852], [10.916, 0.394, 2.743], [1.671, 1.047, 11.025], [8.777, 1.294, 2.737], [10.713, 6.172, 9.32], [3.663, 7.661, 6.146], [3.094, 5.964, 1.372], [6.586, 0.047, 9.216], [4.702, 0.231, 7.915], [2.786, 0.019, 6.577], [5.251, 4.761, 2.033], [8.277, 7.98, 7.205], [8.057, 3.979, 10.396], [2.629, 5.36, 5.702], [8.829, 9.922, 3.496], [6.131, 3.537, 6.155], [2.654, 10.29, 10.014], [1.118, 3.368, 10.274], [7.415, 8.674, 9.655], [7.253, 8.852, 0.902], [9.583, 10.279, 1.352], [8.809, 1.627, 9.436], [3.534, 4.126, 9.515], [0.965, 8.458, 9.932], [4.732, 0.528, 3.452], [6.265, 7.672, 5.457], [5.664, 3.931, 10.859], [4.006, 3.869, 7.308], [4.427, 4.335, 4.336], [1.796, 9.351, 5.588], [9.343, 7.997, 2.162], [7.435, 5.79, 6.666], [2.477, 9.159, 3.018], [1.593, 3.104, 4.778], [9.284, 5.513, 2.562], [0.115, 1.568, 8.987], [3.287, 7.888, 9.496], [5.974, 4.887, 8.642], [5.547, 2.425, 8.559], [3.369, 5.996, 8.067], [1.626, 7.299, 4.437], [8.243, 10.843, 10.807], [10.579, 3.174, 5.814], [10.31, 9.234, 6.055], [10.685, 10.732, 10.234], [4.552, 1.001, 10.48], [9.152, 4.838, 5.083], [2.843, 8.251, 0.617], [9.756, 1.595, 7.284], [4.713, 9.472, 2.187], [7.129, 0.331, 4.302], [5.137, 7.33, 1.34], [1.37, 2.047, 2.018]], "Zr": [[3.83, 2.085, 5.767], [4.711, 9.916, 5.143], [2.78, 1.686, 8.8], [9.934, 0.487, 5.113], [6.881, 5.301, 4.068], [1.281, 7.297, 7.217], [0.615, 6.914, 2.091], [10.573, 3.252, 3.244], [3.252, 3.327, 0.658], [10.294, 1.841, 0.311], [8.835, 10.405, 8.237], [9.202, 7.344, 4.668], [5.044, 9.535, 10.615], [4.101, 7.033, 3.656], [1.023, 10.035, 1.002], [5.742, 7.397, 8.175], [1.155, 4.028, 7.555], [1.722, 5.938, 10.339], [7.312, 6.24, 0.748], [0.774, 10.412, 7.959], [8.198, 3.597, 7.673], [1.94, 0.433, 3.995], [6.796, 1.083, 6.682], [7.737, 3.4, 1.725], [6.738, 11.174, 1.8], [9.685, 8.286, 10.841]]}}, "run_times": ["tight r²SCAN relaxation in our DFT code, 6 runs (100 atoms): 28 to 100 s each on 16 vCPUs (AMD EPYC, Intel Xeon).", "r²SCAN relaxations in our DFT code at a strain of each sign, 26 runs (100 atoms): 53 to 164 s each on 16 vCPUs (AMD EPYC, Intel Xeon)."]}